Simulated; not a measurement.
{"step": "CH3CC* → CH3* + C2*", "face": "RuAl(100)", "about": "Part of a network of reactions for the thermal atomic layer deposition of RuAl on itself. The slab was cut from the crystal at rev-vdW-DF2's lattice (a = 2.993 Å), and is 8.8 Å thick, with its lowest 57% of atoms held and Al outermost. In rev-vdW-DF2 it had the lowest surface energy of 8 endings of 5 low-index faces that aren't polar, each in its smallest cell, at chemical potentials midway between those of the film's equilibria with its two neighbouring solids. In rev-vdW-DF2's tests of this slab with Cl, CO and an adatom, a finer k-mesh than the energies' moved an energy of adsorption by up to 0.02 eV (0.9%), a wider cell (where the site was the same) by 0.02 eV (0.9%), and more held layers by 0.02 eV (1.2%), where the percentages are of those energies' mean size.", "method": "Plane-wave PAW DFT in our DFT code. rev-vdW-DF2 made the structures and vibrations, from starts that learned potentials proposed, and r²SCAN+rVV10, optB88-vdW and RPBE are single points on those structures. optB88-vdW is close kin to rev-vdW-DF2, so their agreement shows little, and RPBE has no dispersion, so it binds large fragments too weakly. A star marks what is adsorbed. Each fragment is alone in its cell on a clean face, where a film that grows is crowded and rough. Energies are electronic, with no zero-point energy unless they say so. The slab is Al48Ru36, with its lowest 48 atoms held, in a cell of 1.07 nm² by 25 Å, with a dipole correction. Its k-mesh is 2×2 shifted for structures and 3×3 for energies, which are extrapolated from a Gaussian smearing of 0.2 eV. Each energy had a search for lower electronic states. rev-vdW-DF2's also tested for a magnet, and the other methods have spin only where it found one. Wavenumbers are with the slab held still, so by the reduced mass the stretch of a bond to one of its atoms is too low, by up to about half where that atom is much the lighter. Reactants and products are each at their lowest found, and apart, from runs that aren't among those timed here. Atoms count as bonded within 1.22 times the sum of their covalent radii plus 0.1 Å, and hollows of different stacking aren't told apart.", "search": "The learned potential PET-MAD began 18 scans and 40 guesses with the bonds half made, and refined the lowest, which it also tried at 24 other places. Another learned potential climbed from 32 copies of the lowest tops. DFT tried 1 of the lowest paths, and a lower one may exist. Moves between sites and conformers are taken to be faster than the step. One calculator jumped between all these structures, which is the likely cause of any warning on its trajectory's energy.", "known_errors": ["Against 15 barriers of small molecules on Ru, Rh, Ir and NiAl, derived from measurements (three are those of functionals that match molecular beams, one of them RPBE), the mean absolute error was 0.41 eV (46% of the mean size) in rev-vdW-DF2, 0.50 (55%) in r²SCAN+rVV10, 0.35 (39%) in optB88-vdW and 0.16 (18%) in RPBE. On average rev-vdW-DF2 put the 7 from the gas 0.56 eV (77%) too low, the 5 splittings on the surface 0.29 eV (31%) too low and the 3 recombinations 0.28 eV (22%) too high. In rev-vdW-DF2, 29 differences between them of over 0.2 eV (0.87 on average) were 58% off, and 86% had the right sign. So rev-vdW-DF2 missed our pass mark (0.2 eV and 25%, with differences under 50% off and 85% right in sign). RPBE met it. Trends between faces are barely tested. No measured case had a halogen, a precursor or a large ligand, or was on Mo or a silicide.", "A random 162 steps were searched again on PET-MAD alone, about three times as hard and from another seed. In rev-vdW-DF2 its top was over 0.1 eV lower (about 14% of a typical barrier) in 24, and that much higher in 11. Only 10 of the lower ones were converged saddles that lead to the products, and those were at most 0.5 eV lower.", "As a test of the program alone, VASP made r²SCAN+rVV10 single points on the same structures for 1099 steps of smaller fragments without spin. Its barriers differed from our DFT code's by a mean 0.004 eV (0.6% of their mean size), and by at most 0.03."], "outcome": "The top is a saddle that was converged on DFT's forces, with a negative curvature along its mode. DFT relaxations from its two sides gave the structures before and after it. Those could stop at 0.05 eV/Å, so either may be a shelf and no true minimum.", "top_above_the_reactants_eV": {"rev-vdW-DF2": 1.11, "r²SCAN+rVV10": 1.09, "optB88-vdW": 1.07, "RPBE": 1.29, "range": "0.22 eV, 19% of their mean size (0.04 eV without RPBE)"}, "reaction_energy_eV": {"rev-vdW-DF2": 0.25, "r²SCAN+rVV10": 0.17, "optB88-vdW": 0.14, "RPBE": 0.27, "range": "0.13 eV, 63% of their mean size (0.11 eV without RPBE)", "signs": "agree"}, "rates": {"about": "By transition-state theory, at kT/h over the highest in free energy of the top and the two sides, with no tunnelling, diffusion or count of equivalent paths. Where two fragments meet, a constant is per site, and is to be multiplied by both coverages. The adsorbate's atoms vibrate harmonically on a rigid slab, with imaginary modes and those under 50 cm⁻¹ raised to that, which understates the entropy of what is loosely bound.", "°C": [200, 300, 400], "forward": {"rev-vdW-DF2_zero_point_change_to_the_top_eV": -0.08, "rev-vdW-DF2_prefactor_over_the_top_at_300_°C_per_s": "4.5e+12", "log10_rate_constant_per_s": {"rev-vdW-DF2": [1.7, 3.6, 5.0], "r²SCAN+rVV10": [1.8, 3.8, 5.1], "optB88-vdW": [2.0, 3.9, 5.3], "RPBE": [-0.3, 2.0, 3.7], "range": [2.3, 1.9, 1.6], "range_without_RPBE": [0.3, 0.3, 0.3]}}, "backward": {"rev-vdW-DF2_zero_point_change_to_the_top_eV": 0.02, "rev-vdW-DF2_prefactor_over_the_top_at_300_°C_per_s": "8.2e+11", "log10_rate_constant_per_s": {"rev-vdW-DF2": [2.7, 4.3, 5.4], "r²SCAN+rVV10": [1.9, 3.6, 4.8], "optB88-vdW": [1.9, 3.6, 4.8], "RPBE": [1.0, 2.9, 4.2], "range": [1.7, 1.4, 1.2], "range_without_RPBE": [0.8, 0.7, 0.6]}}}, "in_rev-vdW-DF2": {"apart": {"CH3CC*": "C to 4 Al and 1 Ru; C to 1 Al", "CH3*": "C to 1 Al", "C2*": "C to 2 Al (×2)"}, "along_the_path": {"before": {"eV_against_the_top_on_the_structures_mesh": -0.65, "parting_C2–C3_Å": 1.53, "bonded": "C to 2 Al and 1 Ru; C to 2 Al"}, "top": {"eV_against_the_top_on_the_structures_mesh": 0.0, "parting_C2–C3_Å": 2.05, "bonded": "C to 2 Al and 1 Ru (×2); C to 1 Al"}, "after": {"eV_against_the_top_on_the_structures_mesh": -0.73, "parting_C2–C3_Å": 3.13, "bonded": "C to 2 Al and 1 Ru (×2); C to 1 Al"}}, "at_the_top": {"bonds_to_the_slab_Å": {"C1–Al(s)": [1.99, 2.0], "C1–Ru(s)": [2.44], "C2–Al(s)": [1.99, 2.32], "C2–Ru(s)": [2.43], "C3–Al(s)": [2.15]}, "own_bonds_Å": {"C1–C2": 1.35, "C3–H4": 1.09, "C3–H5": 1.09, "C3–H6": 1.12}, "bader_charge_e": -2.48, "bader_charges_e": {"C1": -1.23, "C2": -0.83, "C3": -0.46, "H4": 0.03, "H5": 0.02, "H6": -0.02}, "work_function_eV": {"clean": 3.36, "with_it": 3.71}, "d_band_centre_of_the_bonded_atoms_when_clean_eV": -1.24, "largest_move_of_a_slab_atom_Å": 0.18, "wavenumbers_cm-1": "383i 19 173 244 327 359 417 493 570 716 772 1171 1350 1384 1405 2756 3010 3082", "structure_Å": "C1 0.00 0.00 1.14; C2 -0.94 -0.97 1.20; C3 -0.29 -2.61 2.25; H4 0.42 -2.03 2.85; H5 -1.25 -2.70 2.76; H6 0.12 -3.64 2.16; Ru(s) -0.44 -0.68 -1.16; Al(s) -0.84 1.49 0.11; Al(s) 1.71 -0.21 0.16; Al(s) -2.60 -1.13 0.12; Al(s) -0.05 -2.82 0.12"}}, "run_times": ["a search for a fragment's poses with the learned potential PET-MAD (90 atoms): 553 s on 16 vCPUs (AMD EPYC).", "a search for a step's saddles with the learned potential PET-MAD (90 atoms): 734 s on 16 vCPUs (AMD EPYC).", "rev-vdW-DF2 search for a saddle and its ends in our DFT code, with the learned potential PET-MAD choosing the steps (90 atoms): 511 s on 16 vCPUs (AMD EPYC).", "rev-vdW-DF2 relaxation of a slab in our DFT code (84 atoms): 28 s on 16 vCPUs (AMD EPYC).", "rev-vdW-DF2 single point on a slab in our DFT code, with a search for lower electronic states, 3 runs (84 to 90 atoms): 19 to 304 s each on 16 vCPUs (AMD EPYC).", "r²SCAN+rVV10 single point on a slab in our DFT code, with a search for lower electronic states, 2 runs (84 to 90 atoms): 89 to 153 s each on 16 vCPUs (AMD EPYC).", "optB88-vdW single point on a slab in our DFT code, with a search for lower electronic states, 2 runs (84 to 90 atoms): 42 to 55 s each on 16 vCPUs (AMD EPYC).", "RPBE single point on a slab in our DFT code, with a search for lower electronic states, 2 runs (84 to 90 atoms): 21 to 57 s each on 16 vCPUs (AMD EPYC).", "searches for saddles and their ends with a learned potential, and not DFT (90 atoms): 17 s on one shared H100.", "rev-vdW-DF2 force constants of an adsorbate by finite differences in our DFT code (90 atoms): 579 s on 16 vCPUs (AMD EPYC)."]}